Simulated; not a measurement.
{"formula": "Ag4Al7", "space_group": "C2/m", "property": "plasma frequency and Fermi velocity", "method": {"name": "r²SCAN", "program": "The DFT code and BoltzTraP2 26.3.1", "known_error": "In our tests on 28 metals, its plasma frequencies missed the measured ones by 13% in the median and were mostly too high, most of all in the magnets Fe and FeSn, at 1.7 and 2.6 times the measured."}, "notes": ["BoltzTraP2 interpolated the bands from 15929 irreducible k-points. The sums over the Fermi surface are at 300 K, without spin–orbit coupling. The plasma frequency is Drude's, unscreened. All electrons are taken to have one mean free path λ, which isn't calculated. Correlations that make electrons heavier are left out."], "values": {"plasma_frequency_eV": 6.65, "rms_fermi_velocity_1e5_m_per_s": 9.58, "resistivity_times_mean_free_path_1e-16_ohm_m2": 11.6, "lowest_plasma_frequency_eV": 6.21, "highest_plasma_frequency_eV": 7.08, "resistivity_times_mean_free_path_along_best_axis_1e-16_ohm_m2": 10.1, "resistivity_times_mean_free_path_along_worst_axis_1e-16_ohm_m2": 13.6}, "structure": {"cell": {"a": 18.557, "b": 2.901, "c": 6.851, "beta": 103.31}, "sites": [["Ag", "4i", 0.2767, 0, 0.1946], ["Ag", "4i", 0.3677, 0, 0.9056], ["Al", "2a", 0, 0, 0], ["Al", "4i", 0.0902, 0, 0.7284], ["Al", "4i", 0.1817, 0, 0.4511], ["Al", "4i", 0.4552, 0, 0.6334]], "relaxed_in": "r²SCAN", "starting_structure": "a calculated one from the Alexandria database"}, "ground_state": {"method": "r²SCAN", "program": "dft", "energy_above_hull_meV_per_atom": 17, "magnetic_order": "none"}, "notes_on_the_results": {"notes": ["The plasma frequency is 7.08 eV along b, 6.64 at 5° from c and 6.21 at 5° from the normal to the bc plane, with a root mean square of 6.65. On their own k-mesh, these sums have 0.30 states per eV and atom at the Fermi level.", "The resistivity times λ is 10.1 × 10⁻¹⁶ Ω m² along b, 11.6 at 3° from the normal to the ab plane and 13.6 at 3° from a, with a harmonic mean of 11.6."]}, "run_times": {"this_property": ["r²SCAN single point with band energies, 29 runs (11 atoms, 320 k-points): from 8 s (bands at 320 k-points) to 25 s (bands at 1,225 k-points) on 16 vCPUs (AMD EPYC), summing to 8.8 min.", "BoltzTraP2, band interpolation and Boltzmann transport, 4 runs (11 atoms, 6 bands): from 10 s (138 irreducible k-points) to 48 s (2,521 irreducible k-points) on 4 vCPUs (AMD EPYC), summing to 86 s.", "BoltzTraP2, band interpolation and Boltzmann transport, 2 runs (11 atoms, 6 bands): 4.7 min (7,170 irreducible k-points) and 17 min (15,929 irreducible k-points) on 32 vCPUs (AMD EPYC).", "Together these used 14 vCPU-hours."]}}